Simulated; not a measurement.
{"formula": "Ba3CaTa2O9", "space_group": "P-3m1", "property": "spin–orbit splittings at the band edges", "method": {"name": "r²SCAN with spin–orbit coupling", "program": "dft", "known_error": "In our tests on 11 semiconductors with no atom heavier than tellurium, r²SCAN's split-off energies were typically 5% under the measured ones (in Carrier and Wei, arXiv:cond-mat/0403409), while its gaps are usually too narrow, and its spin splittings have had only one test against measurement (Sakano et al., arXiv:1205.3005)."}, "notes": ["The bands, and so the gap, were made self-consistent with spin–orbit coupling, with no atom moved.", "The crystal has an inversion, which with time reversal keeps every level twofold, so no band's spins are split.", "The remaining notes are on the crystal's structure and ground state.", "In a wide-gap oxide of Ti, V, Nb, Ta, Mo or W, the gap in r²SCAN is typically 0 to 15% below the measured edge of absorption, by our tests."], "values": {"r²SCAN_gap_without_the_coupling_eV": 3.86, "r²SCAN_gap_with_the_coupling_eV": 3.78, "valence_top_at": "A", "conduction_bottom_at": "Γ", "valence_spin_splitting_meV": 0, "valence_spin_splitting_coefficient_α_eV_Å": 0, "conduction_split_off_energy_eV": 0.29, "conduction_spin_splitting_meV": 0, "conduction_spin_splitting_coefficient_α_eV_Å": 0}, "structure": {"cell": {"a": 5.908, "c": 7.298}, "sites": [["Ba", "1a", 0, 0, 0], ["Ba", "2d", "1/3", "2/3", 0.3324], ["Ca", "1b", 0, 0, 0.5], ["Ta", "2d", "1/3", "2/3", 0.8316], ["O", "3e", 0.5, 0, 0], ["O", "6i", 0.1772, 0.8228, 0.687]], "relaxed_in": "r²SCAN", "starting_structure": "a calculated one from the Materials Project"}, "ground_state": {"method": "r²SCAN", "program": "dft", "energy_above_hull_meV_per_atom": 0, "magnetic_order": "none"}, "notes_on_the_results": {"notes": ["Without the coupling, the valence edge at A has three levels within 6.9 meV. With it, the second pair of levels there lies 4.6 meV lower than the first, and the third 21 meV lower. The closest fit to one threefold level has a split-off energy of 18 meV. That doesn't count as a value, since unrelated levels can fit so small an energy by chance.", "Without the coupling, the conduction edge at Γ has three levels within 126 meV. With it, the second pair of levels there lies 125 meV higher than the first, and the third 371 meV higher. That fits one threefold level which the crystal field has split, with a split-off energy of 293 meV, though the levels' orbitals weren't examined."]}, "run_times": {"this_property": ["r²SCAN+SOC single point with band energies (15 atoms, 4×4×4 k-mesh, with a search for the band edges over many further k-points): 12 s on 16 vCPUs (AMD EPYC)."]}}